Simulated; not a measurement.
{"formula": "SrLa2WO7", "space_group": "P2_1/c", "property": "vacancy", "of": {"defect": "Sr vacancy", "charge": 0}, "method": {"name": "r²SCAN supercell, relaxed in a fixed cell", "program": "dft", "known_error": "In 25 pure metals the vacancy's energy was 0.3 eV from the measured one on average and up to 1.1 eV off, and five vacancies other than O's in compounds with a gap were 0.2 to 1.1 eV too low; no alloy or metallic compound was checked, and of magnetic compounds only two oxides, whose O vacancies were 0.3 and 0.9 eV too high."}, "notes": ["It is in a supercell of 88 atoms that repeats every 10.6 Å.", "In the compound the chemical potential of Sr is at most its element's, and wherever it is lower, the vacancy costs less by as much.", "Only the neutral defect was calculated, though in a crystal with a gap a charged one may cost less.", "The values leave out spin–orbit coupling.", "The remaining notes are on the crystal's structure and ground state.", "In a wide-gap oxide of Ti, V, Nb, Ta, Mo or W, the gap in r²SCAN is typically 0 to 15% below the measured edge of absorption, by our tests."], "caution": "Some of these results are doubtful; see the notes after them.", "structure": {"cell": {"a": 8.849, "b": 5.786, "c": 12.675, "beta": 105.13}, "sites": [["Sr", "4e", 0.011, 0.0142, 0.365], ["La", "4e", 0.2991, 0.515, 0.4173], ["La", "4e", 0.4297, 0.014, 0.6306], ["W", "4e", 0.212, 0.0382, 0.1646], ["O", "4e", 0.0009, 0.5538, 0.3353], ["O", "4e", 0.1809, 0.2441, 0.0359], ["O", "4e", 0.1941, 0.7266, 0.5748], ["O", "4e", 0.2412, 0.1584, 0.7412], ["O", "4e", 0.259, 0.6139, 0.8022], ["O", "4e", 0.4359, 0.0533, 0.178], ["O", "4e", 0.4951, 0.2411, 0.4896]], "relaxed_in": "r²SCAN", "starting_structure": "a calculated one from the Materials Project"}, "values": {"formation_energy_with_its_atom_put_in_its_element_eV": 8.45, "the_same_with_no_atom_moved_eV": 10.13, "element_as": "fcc Sr (space group Fm-3m, ferromagnetic in r²SCAN, unlike the real metal; the moments lower that metal by about 8 meV per Sr atom)", "change_of_net_moment_muB": 2.0}, "ground_state": {"method": "r²SCAN", "program": "dft", "energy_above_hull_meV_per_atom": 0, "magnetic_order": "none"}, "notes_on_the_results": {"notes": ["Those differ slightly, which adds to the error of any difference between the runs, and can by itself fail a check.", "Relaxing moves the nearest atoms: 7 O by between 0.09 Å inwards and 0.67 Å outwards. The distances that shorten by 0.4 Å or more, to under 3.6 Å, are 1 La–O from 3.59 to 2.82 Å, 1 O–Sr from 3.20 to 2.72 Å, 1 La–O from 3.75 to 3.19 Å and 1 O–O from 2.97 to 2.52 Å.", "The crystal's gap in r²SCAN is 3.48 eV, and the vacancy leaves 2.0 empty states in it, about 0.9 eV above the valence band.", "Many real oxides, nitrides and halides trap a hole on one or two anions beside a cation's vacancy, and a functional without exact exchange tends to spread it. So such a vacancy's empty levels may lie much deeper in the gap, and nothing here shows that it is a shallow acceptor.", "A learned potential (PET-OMat) gave DFT its first guess, and found no other low minimum by pushing the atoms around this vacancy. From the undistorted crystal, DFT reached the same energy. Four further starting structures for DFT had a new bond between two of the vacancy's anions. Those gave no clearly lower form. Also relaxed: the same site from a starting structure with bonded anions, 0.11 eV higher (its largest move is O's 1.04 Å and its shortest new contact is O–O at 1.49 Å); the same site from a starting structure with bonded anions, 0.26 eV higher (its largest move is O's 0.78 Å and its shortest new contact is O–O at 1.49 Å); the same site from a starting structure with bonded anions, 0.62 eV higher (its largest move is O's 1.53 Å and its shortest new contact is O–O at 1.49 Å)."]}, "run_times": {"this_property": ["The learned potential PET-OMat, relaxations of a supercell with a vacancy (87 atoms, 1 defect position): 2.6 min on 16 vCPUs (AMD EPYC).", "r²SCAN relaxation in a fixed cell, 9 runs (9 k-points): from 87 s (87 atoms, 6 steps) to 8.1 min (87 atoms, spin-polarised, 17 steps) on 16 vCPUs (Intel Xeon), summing to 27 min.", "r²SCAN single point, 19 runs: from 13 s (44 atoms, 18 k-points) to 2.9 min (87 atoms, 9 k-points, spin-polarised) on 16 vCPUs, summing to 29 min.", "r²SCAN single point (87 atoms, 9 k-points, spin-polarised): 6.5 min on 16 vCPUs (Intel Xeon).", "Together these used 17 vCPU-hours.", "Its runs, timed or not, include those on the perfect crystal, but not any shared ones behind its element's energy."]}}